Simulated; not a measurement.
{"formula": "C16H8F2N2O2", "space_group": "P2_1/c", "property": "orbital make-up of the electronic states", "method": {"name": "r²SCAN+rVV10, with Löwdin's projections of the states", "program": "our DFT code", "known_error": "In our tests on 61 crystals, our DFT code and VASP agreed within 0.05 eV on a centre and 1 point on a share nine times in ten, but another choice of orbitals often changes a share by 10 to 60% of itself, and typically moves a centre by 0.1 eV, or by 0.3 for an early metal's d and 0.7 for a metal's p."}, "notes": ["Our DFT code projects the states on free atoms' orbitals, made orthogonal by Löwdin's method, and our own script averages over energy, so counts and shares are approximate.", "A shell's centre is the mean energy of the middle 80% of its filled states, over all its element's atoms, and its marks are the means around their 10% and 90% points. Its count includes its share of the bonds, so a formally empty shell has one too.", "Energies are from the valence-band top, and states are counted down to −12 eV. A shell may have gaps between its marks, so its centre is a mean and needn't be a level. Weight in a distant band can pull a mark far out, and the centre too.", "The shares of the highest filled and the lowest empty state are means over any states that are degenerate with them. Those within 0.3 eV can differ, since a flatter band nearby can outweigh that state.", "The rest of the states lies in shells that aren't named, such as most elements' outer s, or in no orbital, as between the atoms."], "caution": "Some of these results are doubtful; see the notes after them.", "structure": {"cell": {"a": 7.912, "b": 6.022, "c": 12.109, "beta": 94.18}, "sites": [["C", "4e", 0.0493, 0.0927, 0.0076], ["C", "4e", 0.0996, 0.1975, 0.1158], ["C", "4e", 0.1979, 0.1089, 0.5883], ["C", "4e", 0.2026, 0.1051, 0.4723], ["C", "4e", 0.2767, 0.5561, 0.1542], ["C", "4e", 0.2851, 0.5633, 0.9191], ["C", "4e", 0.3581, 0.7204, 0.0995], ["C", "4e", 0.3638, 0.7275, 0.9848], ["H", "4e", 0.0817, 0.2037, 0.8433], ["H", "4e", 0.2733, 0.5562, 0.2434], ["H", "4e", 0.2883, 0.5654, 0.8299], ["H", "4e", 0.4306, 0.6383, 0.4474], ["O", "4e", 0.0616, 0.1278, 0.2067], ["N", "4e", 0.117, 0.2133, 0.9259], ["F", "4e", 0.4384, 0.6156, 0.66]], "relaxed_in": "r²SCAN+rVV10", "starting_structure": "a measured one from the Crystallography Open Database"}, "values": {"filled_shells": {"C 2p": {"electrons_per_atom": 2.5, "centre_eV": -5.77, "lower_mark_eV": -9.9, "upper_mark_eV": -1.7}, "H 1s": {"electrons_per_atom": 0.6, "centre_eV": -7.12, "lower_mark_eV": -10.4, "upper_mark_eV": -4.3}, "O 2p": {"electrons_per_atom": 4.6, "centre_eV": -4.28, "lower_mark_eV": -7.5, "upper_mark_eV": -1.4}, "N 2p": {"electrons_per_atom": 3.6, "centre_eV": -6.5, "lower_mark_eV": -10.3, "upper_mark_eV": -0.9}, "F 2p": {"electrons_per_atom": 5.2, "centre_eV": -6.72, "lower_mark_eV": -9.9, "upper_mark_eV": -4.1}}, "shares_within_0.3_eV_of_the_valence_band_top_percent": {"C 2p": 49, "N 2p": 33, "O 2p": 14, "F 2p": 2, "the rest": 2}, "shares_within_0.3_eV_of_the_conduction_band_bottom_percent": {"C 2p": 69, "O 2p": 25, "N 2p": 3, "the rest": 3}, "shares_of_the_highest_filled_state_percent": {"C 2p": 52, "N 2p": 31, "O 2p": 13, "F 2p": 3, "the rest": 2}, "shares_of_the_lowest_empty_state_percent": {"C 2p": 68, "O 2p": 25, "N 2p": 4, "the rest": 3}}, "ground_state": {"method": "r²SCAN+rVV10", "program": "our DFT code", "energy_above_hull_meV_per_atom": 291, "magnetic_order": "none"}, "notes_on_the_results": {"notes": ["What a shell has below the lowest energy that is counted, as in the 2s bands of N, O and F, is left out, so its count can be short. That limit may run through a band here, so the marks and centres of H 1s and N 2p may depend on it.", "The remaining notes are on the crystal's structure and ground state.", "Its volume ends 6% smaller than in the measured structure from which it began. The calculation leaves out thermal and zero-point expansion.", "In our tests on crystals of molecules, so narrow a gap in r²SCAN+rVV10 was typically 25 to 40% narrower than HSE06's, which may itself be too narrow."]}, "run_times": {"this_property": ["Our DFT code, r²SCAN+rVV10 single point with density of states (60 atoms, 60 k-points, 315-point k-mesh for the density of states): 2.4 min on 16 vCPUs (Intel Xeon)."]}}